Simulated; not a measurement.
{"formula": "YScNi2Sb2", "space_group": "Pm", "property": "band gap under pressure", "method": {"name": "r²SCAN, from cells of slightly less and more volume with the shape and atoms relaxed, at 0 K", "program": "dft", "known_error": "In our tests of r²SCAN on nine mostly stiff crystals without moments, the gap's dE/d ln V was on average 1.0 eV from the measured one and its dE/dP 7 meV per GPa, though a soft crystal's error per GPa can be many times that."}, "notes": ["The slopes leave out spin–orbit coupling, which can change them."], "caution": "Some of these results are doubtful; see the notes after them.", "structure": {"cell": {"a": 8.79, "b": 4.386, "c": 13.163, "beta": 109.38}, "sites": [["Y", "1a", 0, 0, 0], ["Y", "1a", 0.2495, 0, 0.5001], ["Y", "1a", 0.5016, 0, 0.002], ["Y", "1b", 0.125, 0.5, 0.7493], ["Sc", "1a", 0.7471, 0, 0.4981], ["Sc", "1b", 0.376, 0.5, 0.2518], ["Sc", "1b", 0.6249, 0.5, 0.7484], ["Sc", "1b", 0.8739, 0.5, 0.2503], ["Ni", "1a", 0.1882, 0, 0.8755], ["Ni", "1a", 0.4413, 0, 0.3727], ["Ni", "1a", 0.6859, 0, 0.8692], ["Ni", "1a", 0.9296, 0, 0.3724], ["Ni", "1b", 0.0656, 0.5, 0.1328], ["Ni", "1b", 0.3236, 0.5, 0.628], ["Ni", "1b", 0.567, 0.5, 0.1334], ["Ni", "1b", 0.8043, 0.5, 0.6202], ["Sb", "1a", 0.125, 0, 0.2515], ["Sb", "1a", 0.382, 0, 0.7503], ["Sb", "1a", 0.6264, 0, 0.2535], ["Sb", "1a", 0.8661, 0, 0.7445], ["Sb", "1b", 0.2527, 0.5, 0.0053], ["Sb", "1b", 0.5043, 0.5, 0.498], ["Sb", "1b", 0.7506, 0.5, 0.0002], ["Sb", "1b", 0.9899, 0.5, 0.4959]], "relaxed_in": "r²SCAN", "starting_structure": "a calculated one from the Open Quantum Materials Database"}, "values": {"gap_slope_with_pressure_meV_per_GPa": 4.1, "gap_slope_with_log_volume_eV": -0.43, "least_direct_gap_slope_with_log_volume_eV": -0.41, "hydrostatic_bulk_modulus_GPa": 104}, "ground_state": {"method": "r²SCAN", "program": "dft", "energy_above_hull_meV_per_atom": 14, "band_gap_eV": 0.36, "band_gap_with_spin_orbit_eV": 0.32, "magnetic_order": "none"}, "notes_on_the_results": {"notes": ["With 1% less and more volume (steps of 0.01 in ln V), and the shape and atoms relaxed, the pressure changes by +1.06 and −1.02 GPa, which is a bulk modulus of 104 GPa. Each 1% of volume changes a by 0.34%, b by 0.33% and c by 0.33%, and the angles too.", "The r²SCAN gap changes by +4 meV when squeezed and by −4 meV when stretched, so dE/d ln V is −0.43 eV and dE/dP is 4.1 meV per GPa.", "The gap stays direct, so the least direct gap has nearly the same slope.", "A slope of under 1 eV in the volume is within the method's error, so even its sign is unsure.", "The remaining notes are on the crystal's structure and ground state.", "The ground state's band edges weren't searched for again with spin–orbit coupling, so its gap with that may be too wide.", "Without spin–orbit coupling, a narrow gap in r²SCAN of a compound of Sb, Te, Hg or Tl can be too wide as well as too narrow."]}, "run_times": {"this_property": ["r²SCAN relaxation in a fixed cell, 7 runs (24 atoms, 72 k-points): from 33 s to 1.8 min (both of those: 3 steps) on 16 vCPUs, summing to 9.0 min.", "r²SCAN single point with band energies, 3 runs (24 atoms, 48 k-points, bands at 30 k-points): 48 to 56 s each on 16 vCPUs (Intel Xeon), summing to 2.7 min.", "Together these used 3.1 vCPU-hours."]}}